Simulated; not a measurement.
{"formula": "K2Rh3S4", "space_group": "Fmmm", "property": "band gap", "method": {"name": "HSE06, without phonons or spin–orbit coupling", "program": "dft", "known_error": "In our one test on a magnet of a 4d or 5d metal HSE06's gap was about 2 eV wider than the measured one, and in 44 magnetic insulators of 3d metals it missed by 0.7 eV on average."}, "notes": ["Whether the gap is direct is judged in the zone of the magnetic cell, which is twice as large as the crystal's primitive cell and folds its bands.", "An atomic sphere holds only a third to three quarters of a 4d or 5d ion's spin.", "The remaining notes are on the crystal's structure and ground state.", "r²SCAN can choose the wrong magnetic order, or give one to a crystal that really has none."], "caution": "Some of these results are doubtful; see the notes after them.", "structure": {"cell": {"a": 5.949, "b": 10.24, "c": 13.308}, "sites": [["K", "8i", 0, 0, 0.3456], ["Rh", "4a", 0, 0, 0], ["Rh", "8e", 0.25, 0.25, 0], ["S", "16m", 0, 0.1663, 0.1189]], "relaxed_in": "r²SCAN", "starting_structure": "a calculated one from the Alexandria database"}, "values": {"band_gap_eV": 1.19, "gap_type": "indirect", "least_direct_gap_eV": 1.64, "sizes_of_the_largest_moments_within_atomic_spheres_μB": {"Rh": 0.72, "S": 0.12}}, "ground_state": {"method": "r²SCAN", "program": "dft", "energy_above_hull_meV_per_atom": 17, "band_gap_eV": 0.2, "magnetic_order": "antiferromagnetic"}, "notes_on_the_results": {"notes": ["HSE06's state is the lower of two that were found with the d or f orbitals filled differently, by 59 meV per atom.", "HSE06 can hold up moments and open a false gap in a compound of a 4d or 5d metal that is really a metal, as many ruthenates and molybdates are.", "The remaining notes are on the crystal's structure and ground state.", "Calculated moments can open a gap as narrow as this crystal's in one that is really a metal, as r²SCAN's do in TaSe₂, though a real gap may also be wider.", "The ground state leaves out spin–orbit coupling, which is strong on Rh, and can change or remove the moments, and with them the order and any gap."]}, "run_times": {"this_property": ["HSE06 single point with band energies (18 atoms, 24 k-points, bands at 4 k-points, spin-polarised): 19 min on 16 vCPUs (AMD EPYC).", "PBEsol+U single point, 2 runs (18 atoms, 12 k-points, spin-polarised): 9 to 17 s each on 4 vCPUs.", "PBEsol+U search for the lowest filling of the orbitals (18 atoms, 12 k-points, spin-polarised, light settings): 18 s on 4 vCPUs (AMD EPYC).", "HSE06 single point with band energies, 3 runs (18 atoms, 24 k-points, spin-polarised): from 58 s (bands at 4 k-points) to 89 s (bands at 8 k-points) on 16 vCPUs (AMD EPYC), summing to 3.8 min.", "Together these used 6.2 vCPU-hours."]}}